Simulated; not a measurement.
{"formula": "AgNb(PO4)2", "space_group": "C2/m", "property": "relaxed structure and formation energy", "method": {"name": "r²SCAN", "program": "dft", "known_error": "On oxides and halides in our tests, it missed measured formation enthalpies by 0.07 eV per atom and volumes by 1% on average. Its competing phases and elements may have used one too. Put on one zero, their energies agreed within 0.13 meV per atom in nine of ten, but about one magnetic run in fifty ended in another state."}, "notes": ["The hull is built from a list of measured and predicted phases of these elements, in the same method. Most of those were relaxed by a learned potential and then loosely by DFT, which in a few left the potential's cell as it was.", "In our tests the cohesive energies of 22 transition metals missed by 0.4 eV per atom on average, and a compound carries its elements' errors in proportion.", "A label such as O1 counts that element's sites, in the structure's order.", "The formation energy is relative to fcc Ag, bcc Nb, black P (measured enthalpies usually start from red P or else from white P, which lies higher) and O₂ molecules.", "Our list of phases has no other structure of this formula, so none was compared.", "r²SCAN puts Cu's and Ag's filled d levels too high, so such a compound's gap is typically 0.8 to 1.5 eV too narrow, and can close."], "caution": "Some of these results are doubtful; see the notes after them.", "structure": {"cell": {"a": 8.635, "b": 5.275, "c": 8.038, "beta": 98.95}, "sites": [["Ag", "2a", 0, 0, 0], ["Nb", "2c", 0, 0, 0.5], ["P", "4i", 0.3177, 0, 0.2892], ["O", "4i", 0.1997, 0, 0.4176], ["O", "4i", 0.2401, 0, 0.1112], ["O", "8j", 0.076, 0.2647, 0.6672]], "relaxed_in": "r²SCAN", "before_relaxation": {"source": "a calculated one from the Alexandria database", "space_group": "C2/m", "cell": {"a": 8.909, "b": 5.327, "c": 8.671, "beta": 101.87}, "sites": [["Ag", "2a", 0, 0, 0], ["Nb", "2c", 0, 0, 0.5], ["P", "4i", 0.3043, 0, 0.2988], ["O", "4i", 0.1851, 0, 0.4089], ["O", "4i", 0.2309, 0, 0.127], ["O", "8j", 0.0915, 0.2655, 0.6545]]}}, "values": {"formation_energy_eV_per_atom": -2.267, "energy_above_hull_meV_per_atom": 16, "cohesive_energy_eV_per_atom": 5.5, "band_gap_eV": 1.89, "gap_is_direct": false, "least_direct_gap_eV": 1.95, "density_g_per_cm3": 3.59, "volume_Å3_per_atom": 15.07, "magnetic_order": "none", "dimensions_of_bonding": 3, "is_polar": false, "nearest_neighbours_Å": {"P–O": 1.48, "Nb–O": 1.94, "Ag–O": 2.13}, "neighbours": {"Ag": "2 O at 2.13 Å (180° apart) [4 more O at 3.18 Å]", "Nb": "6 O (2 at 1.94 and 4 at 1.98 Å) [NbO₆ octahedron]", "P": "4 O (1 at 1.48, 2 at 1.55 and 1 at 1.56 Å)", "O1": "1 P at 1.56 Å and 1 Nb at 1.94 Å (P–O–Nb 159°)", "O2": "1 P at 1.48 Å and 1 Ag at 2.13 Å (P–O–Ag 132°)", "O3": "1 P at 1.55 Å and 1 Nb at 1.98 Å (P–O–Nb 147°)"}, "lowest_mixture_of_other_formulas": [{"formula": "NbO(PO4)", "space_group": "P2_1/c", "share_of_atoms": 0.583, "formation_energy_eV_per_atom": -2.694, "structure_is_from": "the Materials Project"}, {"formula": "AgPO3", "space_group": "P2_1/c", "share_of_atoms": 0.417, "formation_energy_eV_per_atom": -1.708, "structure_is_from": "the Materials Project"}], "energy_above_that_mixture_meV_per_atom": 16}, "notes_on_the_results": {"notes": ["DFT reaches this structure both by itself and after a learned potential has taken the relaxation's first steps. No distortion of lower symmetry was looked for, except any that an order of spins or orbitals brings, so the crystal may be unstable against one.", "In a separate calculation of its elastic constants at 0 K, a strain lowered the structure's energy, so it came out mechanically unstable. These values are for it undistorted.", "No moments survive from a start with parallel spins.", "The band gap is indirect, from the zone-boundary point k = (0.5, 0.5, −0.5) to Γ. The least direct gap lies at the zone-boundary point k = (0, 0, 0.5). Here k is in the reciprocal axes of the conventional cell."]}, "run_times": {"relaxation_and_ground_state": ["The learned potential PET-MAD, first guess at the structure, which DFT may not use (12 atoms): 17 s on 4 vCPUs (AMD EPYC).", "r²SCAN single point, 3 runs (12 atoms): from 11 s (63 k-points, spin-polarised) to 16 s (240 k-points) on 4 vCPUs (AMD EPYC), summing to 38 s.", "r²SCAN relaxation, 3 runs (12 atoms): from 8 s (36 k-points, 2 steps) to 19 s (63 k-points, 7 steps) on 4 vCPUs (AMD EPYC), summing to 41 s.", "r²SCAN single point with band energies (12 atoms, 63 k-points, bands at 107 k-points): 9 s on 16 vCPUs (AMD EPYC).", "r²SCAN single point with band energies (12 atoms, 63 k-points, bands at 43 k-points): 10 s on 4 vCPUs (AMD EPYC).", "Together these used 9.5 vCPU-minutes."]}}